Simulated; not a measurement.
{"formula": "Rb4La3NpSe8", "space_group": "R-3m", "property": "effective masses", "method": {"name": "r²SCAN+rVV10 without spin–orbit coupling or phonons, as the bare bands' conductivity masses, averaged over each edge's carriers at 300 K", "program": "The DFT code and BoltzTraP2 26.3.1", "known_error": "We have no test on magnets or on f bands, whose masses depend strongly on the functional."}, "notes": ["A carrier's mass is the harmonic mean over directions.", "The distance to the next band is the least at one k-point, among the states within 0.1 eV of the edge.", "A density-of-states mass is that of one band with both spins which would hold as many carriers.", "Spin–orbit coupling splits a degenerate valence top, and can make the holes' density-of-states mass lighter.", "The moments are held in their order, which a real crystal may have lost at 300 K. Another order, even of nearly the same energy, can halve or double a heavy mass.", "The calculated cell is nearly 4 copies of a smaller one. That folds the bands, so the next band can be the same one, brought from another wavevector.", "In reality an actinide's 5f bands are much changed by spin–orbit coupling and by correlation, which are left out, so the figures for any edge that is made of them are only a rough guide.", "The remaining notes are on the crystal's structure and ground state.", "A partly filled 5f shell has several states in r²SCAN, and a calculation can end in one that is up to 0.1 eV per atom above the lowest, with another gap and another ranking of the magnetic orders.", "The ground state's moments on neptunium are the spins alone, without the orbital moments that spin–orbit coupling brings. The real moments on neptunium, and their order, may be quite different, or they may vanish.", "r²SCAN puts the filled 5f levels of neptunium too high and the empty ones too low, so the real gap may be much wider than r²SCAN's.", "With spin–orbit coupling a gap in r²SCAN+rVV10 is usually too narrow, so it needn't be nearer the real one than the gap without.", "r²SCAN+rVV10 can choose the wrong magnetic order, or give one to a crystal that really has none."], "caution": "The crystal's structure or ground state is in some doubt; see the notes after the results.", "structure": {"cell": {"a": 8.83, "c": 23.628}, "sites": [["Rb", "3a", 0, 0, 0], ["Rb", "9e", 0.5, 0, 0], ["La", "9d", 0.5, 0, 0.5], ["Np", "3b", 0, 0, 0.5], ["Se", "6c", 0, 0, 0.2353], ["Se", "18h", 0.1643, 0.8357, 0.5677]], "relaxed_in": "r²SCAN+rVV10", "starting_structure": "a calculated one from the Alexandria database"}, "values": {"electron_mass_mₑ": 0.67, "electron_masses_by_direction_mₑ": {"in the ab plane": 0.62, "along c": 0.81}, "electron_density_of_states_mass_mₑ": 0.45, "effective_density_of_conduction_states_at_300_K_per_cm3": 7.5e+18, "distance_to_the_next_conduction_band_of_its_spin_eV": 0.04, "distance_to_the_conduction_bottom_of_the_other_spin_eV": 0.14, "hole_mass_mₑ": 2.9, "hole_masses_by_direction_mₑ": {"in the ab plane": 2.0, "along c": 27}, "hole_density_of_states_mass_mₑ": 3.2, "effective_density_of_valence_states_at_300_K_per_cm3": 1.4e+20, "distance_to_the_next_valence_band_of_its_spin_eV": 0.0, "distance_to_the_valence_top_of_the_other_spin_eV": 1.26}, "ground_state": {"method": "r²SCAN+rVV10", "program": "dft", "energy_above_hull_meV_per_atom": 1, "magnetic_order": "ferromagnetic", "kind_of_order_is_decided_in_this_method": false}, "notes_on_the_results": {"notes": ["Two bands of one spin meet at the valence top, to within 5 meV.", "The remaining notes are on the crystal's structure and ground state.", "The magnetic order is undecided, since the lowest states are too close to rank with confidence.", "The gap depends on the order: in r²SCAN+rVV10 and on the same k-points, another state, with opposed spins and no net moment, has a gap that is 0.09 eV wider."]}, "run_times": {"this_property": ["r²SCAN+rVV10 single point with band energies, 5 runs (16 atoms, 256 k-points, spin-polarised): from 2.1 min (bands at 17 k-points) to 8.0 min (bands at 320 k-points) on 16 vCPUs (Intel Xeon), summing to 24 min.", "BoltzTraP2, band interpolation and Boltzmann transport (16 atoms, 10 bands, 298 irreducible k-points): 5 s on 4 vCPUs (Intel Xeon).", "Together these used 6.3 vCPU-hours."]}}